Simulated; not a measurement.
{"formula": "Rb3InS3", "space_group": "C2/m", "property": "lattice thermal conductivity", "of": {"temperature_K": 300}, "method": {"name": "the phonons' Boltzmann equation with three-phonon, four-phonon and isotope scattering, and wave-like tunnelling between branches, on forces from r²SCAN+rVV10", "program": "The DFT code, phono3py 4.13 and FourPhonon 1.3, with our own scripts for the force constants", "known_error": "In our test of r²SCAN near 300 K on 7 crystals with such strongly damped phonons, it was typically a factor of 1.4 from the measured value, and mostly too low."}, "notes": ["The crystal is taken as perfectly ordered, and any mixing of its elements on one kind of site, as in a solid solution, would usually lower the conductivity, and greatly if their masses differ widely.", "The conductivity is a mean over directions, for the perfect lattice as it is at 0 K, whether or not that survives to this temperature.", "The force constants were fitted to the forces in 100 randomly displaced supercells, with Born charges found by perturbation theory with r²SCAN.", "The strongest bonds set the cubic forces' share, which says little of a loosely held atom.", "The carriers' medians are weighted by the heat that each mode carries, and that of the free path needn't be the product of the other two. These medians follow whichever modes still carry the heat, so more scattering can raise them.", "Branches are counted from the lowest at each wavevector.", "The phonons' mesh has 630 wavevectors, and a listed mode's share of the heat is that of all its equivalent wavevectors together. The modes nearest Γ also stand for the longer waves that the mesh misses, so their shares, and those of the lowest frequencies, depend on the mesh.", "Tunnelling between branches is in the conductivity, and is left out of the shares of the heat and of the medians.", "An element's sites are numbered in the order in which the structure lists them.", "Wavevectors q are in the reciprocal axes of the conventional cell. After ≡ comes the shortest equivalent one.", "The remaining notes are on the crystal's structure and ground state.", "The gap in r²SCAN+rVV10 is typically 20 to 30% too narrow, by our tests."], "caution": "Some of these results are doubtful; see the notes after them.", "structure": {"cell": {"a": 8.958, "b": 13.479, "c": 7.861, "beta": 101.36}, "sites": [["Rb", "4g", 0, 0.1768, 0], ["Rb", "4h", 0, 0.2465, 0.5], ["Rb", "4i", 0.3887, 0, 0.1458], ["In", "4i", 0.176, 0, 0.6486], ["S", "4i", 0.1013, 0, 0.3213], ["S", "8j", 0.199, 0.351, 0.2228]], "relaxed_in": "r²SCAN+rVV10", "starting_structure": "a calculated one from the Materials Project"}, "values": {"conductivity_W_per_m_K": 0.7, "conductivity_by_axis_W_per_m_K": {"a": 0.81, "b": 0.56, "c": 0.71}, "principal_conductivities_W_per_m_K": [0.56, 0.7, 0.83], "isotopically_pure_conductivity_W_per_m_K": 0.7, "conductivity_in_100_nm_grains_W_per_m_K": 0.58, "conductivity_by_axis_within_one_100_nm_grain_W_per_m_K": {"a": 0.68, "b": 0.46, "c": 0.58}, "frequency_below_which_heat_is_carried_in_100_nm_grains_cm-1": {"50%": 27, "90%": 94}, "percent_of_heat_by_the_lowest_three_branches_in_100_nm_grains": 70, "lattice_thermal_diffusivity_mm2_per_s": 0.59, "isochoric_heat_capacity_MJ_per_m3_K": 1.19, "heat_carriers": {"median_free_path_nm": 16, "median_speed_km_per_s": 1.7, "median_lifetime_ps": 8.4, "percent_of_heat_capacity_that_carries_half_the_heat": 0.66}, "frequency_below_which_heat_is_carried_cm-1": {"50%": 23, "90%": 83}, "percent_of_heat_by_frequency_cm-1": {"0 to 20": 40, "20 to 40": 35, "40 to 60": 10, "60 to 80": 4, "80 to 100": 4, "100 to 120": 1, "120 to 140": 1, "over 140": 5}, "percent_of_heat_by_branch": {"1": 26, "2": 27, "3": 23, "4": 3, "5": 2, "6": 2, "7 to 42": 17}, "modes_that_carry_the_most_heat": [{"branch": 3, "at": "q = (0, 0, 1/9)", "equivalent_wavevectors": 2, "frequency_cm-1": 15, "speed_km_per_s": 3.2, "lifetime_ps": 34, "percent_of_heat": 3.0}, {"branch": 3, "at": "q = (1/7, 0, 0)", "equivalent_wavevectors": 2, "frequency_cm-1": 19, "speed_km_per_s": 3.5, "lifetime_ps": 22, "percent_of_heat": 2.7}, {"branch": 3, "at": "q = (0, 1/5, 0)", "equivalent_wavevectors": 2, "frequency_cm-1": 14, "speed_km_per_s": 2.8, "lifetime_ps": 37, "percent_of_heat": 2.6}, {"branch": 2, "at": "q = (0, 0, 1/9)", "equivalent_wavevectors": 2, "frequency_cm-1": 9, "speed_km_per_s": 2.6, "lifetime_ps": 40, "percent_of_heat": 2.4}, {"branch": 3, "at": "q = (0, 1/5, 1/9)", "equivalent_wavevectors": 4, "frequency_cm-1": 22, "speed_km_per_s": 3.1, "lifetime_ps": 14, "percent_of_heat": 2.1}, {"branch": 1, "at": "q = (1/7, 1/5, −1/9)", "equivalent_wavevectors": 4, "frequency_cm-1": 11, "speed_km_per_s": 2.0, "lifetime_ps": 31, "percent_of_heat": 1.9}, {"branch": 3, "at": "q = (1/7, 1/5, 0)", "equivalent_wavevectors": 4, "frequency_cm-1": 22, "speed_km_per_s": 3.0, "lifetime_ps": 12, "percent_of_heat": 1.8}, {"branch": 1, "at": "q = (0, 1/5, 1/9)", "equivalent_wavevectors": 4, "frequency_cm-1": 9, "speed_km_per_s": 1.4, "lifetime_ps": 57, "percent_of_heat": 1.8}], "heat_capacity_weighted_anharmonic_linewidth_percent_of_frequency": 6.0, "cubic_forces_at_classical_thermal_displacements_percent_of_harmonic": 23, "four_phonon_percent_of_heat_carrying_phonons_scattering": 13, "tunnelling_percent_of_conductivity": 22}, "ground_state": {"method": "r²SCAN+rVV10", "program": "dft", "energy_above_hull_meV_per_atom": 0, "magnetic_order": "none"}, "notes_on_the_results": {"notes": ["The direction of the lowest principal value lies along b.", "The conductivity would be 13% higher without four-phonon scattering, and unchanged in the relaxation-time approximation.", "Our own correction for the longest sound waves, which phono3py's mesh samples poorly, gives 11% of the conductivity.", "The grains' walls are taken to scatter every phonon. The conductivity in grains includes 0.15 W/(m K) of tunnelling, which was calculated again with the walls' scattering added to the modes' widths. The values by axis within one grain include tunnelling.", "Tunnelling isn't calculated again for the mean values without four-phonon scattering and with one isotope of each element, but is held at 0.15 W/(m K).", "By the fitted force constants, the lowest optical mode at Γ is 41 cm⁻¹, moving the atoms mostly along b, with 91% of its kinetic energy on Rb (76% on Rb3); and the lowest mode of the waves that double the cell, at q = (1, 0, 1/2) ≡ (0, 1, 1/2), is 16 cm⁻¹, with 73% of its kinetic energy on Rb (48% on Rb3 and 24% on Rb2) and 20% on S (18% on S2). Under 40 cm⁻¹ the fit can be off by tens of cm⁻¹, and can hide a weak instability. A mode can be low because its atoms are heavy, so these shares needn't show which atom is held most loosely.", "At 300 K its phonons are strongly damped. Heat then also shifts their frequencies, which is left out, and can change the value by a third or more.", "A separate calculation of its harmonic spectrum, by frozen waves, found no imaginary mode at its own wavevectors."]}, "run_times": {"this_property": ["Drawing of randomly displaced supercells: 1 s on 4 vCPUs (AMD EPYC).", "r²SCAN+rVV10 single point, 104 runs: from 7 s (42 atoms, 4 k-points) to 33 s (70 atoms, 12 k-points) on 16 vCPUs, summing to 25 min.", "r²SCAN DFPT permittivity and Born charges with their ground state (14 atoms, 36 k-points, further k-points of its own for the field's response): 16 s on 16 vCPUs (AMD EPYC).", "phono3py and FourPhonon, phonon Boltzmann transport with three-phonon scattering and randomly sampled four-phonon processes, after a fit of force constants to given forces (14 atoms, 630 three-phonon q-points): 8.0 min on 16 vCPUs (AMD EPYC).", "Together these used 8.9 vCPU-hours."]}}